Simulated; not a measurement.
{"formula": "Nb2O5", "space_group": "C2/c", "property": "a dopant's or impurity's charge states, levels and formation energy", "of": {"defect": "interstitial N"}, "series": ["Guests between the atoms in Nb2O5 (C2/c)", "N between the atoms in different crystals"], "results": {"r²SCAN": {"method": {"name": "r²SCAN supercell at one k-point, searched from several starting structures in PBEsol, corrected for its size, and set against HSE06's band edges, with the energies of the states that are stable or nearly so from a larger supercell of 168 atoms", "program": "VASP 6.6.1 for the supercells and the alignment of the band edges, and our DFT code for the host's permittivities, gap in HSE06 and competing phases, with our own scripts for the search, the relaxations and the size correction", "known_error": "As it's run here, against 10 measured levels of interstitials (all in Si or Ge), this method was 0.08 eV off on average, or 7% of the gap (18% at worst), where guessing mid-gap is 27% off. Any that it didn't find in the gap (2) count as at its edge. That passed our mark. The tests of the method as it's run here weren't blind: the calculation, and our rules for which values count, were refined after results on those cases had been seen, though nothing was fitted to them. Formation energies were checked only for 8 interstitial 3d metals in Si, and were 0.43 eV (16%) from measured ones on average, and mostly too low.", "formation_energies": "They are VASP's, all raised by 0.01 eV, which is our DFT code's difference from it on single points at a charge of +3, each with its own elements. That is because VASP's PAW files here are lighter. At a charge of −3 the shifted energy still lies about 0.38 eV below our DFT code's."}, "values": {"host_band_gap_in_HSE06_eV": 4.06, "stable_charges": null, "transition_levels": [{"charges": "+5/+3", "above_valence_band_eV": 1.96, "below_conduction_band_eV": 2.1}, {"charges": "+3/+1", "above_valence_band_eV": null, "below_conduction_band_eV": null}, {"charges": "+1/0", "above_valence_band_eV": null, "below_conduction_band_eV": null}, {"charges": "0/-1", "above_valence_band_eV": 2.93, "below_conduction_band_eV": 1.13}, {"charges": "-1/-3", "above_valence_band_eV": 3.34, "below_conduction_band_eV": 0.72}], "formation_energy_with_fermi_level_at_valence_band_top_eV": {"+5": -6.01, "+4": -3.28, "+3": -2.1, "+2": 0.58, "+1": null, "0": 5.06, "-1": 7.99, "-2": 12.31, "-3": 14.66}, "formation_energy_with_fermi_level_in_mid_gap_eV": null, "growth_for_these_energies": {"favours_the_defect": "most", "chemical_potentials_from_elements_at_0_K_eV": {"N": -1.03}, "in_equilibrium_with": ["N₂ gas at 1000 K and 1 bar"]}, "unpaired_electrons": {"+5": 0, "+3": 0, "+1": 0, "0": 1, "-1": 0, "-3": 0}}, "bader_charges": {"method": "Bader's partition of r²SCAN's density in our DFT code, on VASP's structures and spins, in units of e. They are usually much smaller than formal charges.", "by_the_cell's_charge": {"+5": {"guest": 0.94, "nearest_neighbours": [{"element": "O", "count": 3, "mean_charge": -0.55, "in_the_perfect_crystal": -1.13}]}, "+3": {"guest": 0.6, "nearest_neighbours": [{"element": "O", "count": 2, "mean_charge": -0.68, "in_the_perfect_crystal": -1.08}]}, "0": {"guest": -0.42, "nearest_neighbours": [{"element": "O", "count": 1, "mean_charge": -0.54, "in_the_perfect_crystal": -1.13}]}, "−1": {"guest": -0.64, "nearest_neighbours": [{"element": "O", "count": 1, "mean_charge": -0.62, "in_the_perfect_crystal": -1.13}]}, "−3": {"guest": -1.36, "nearest_neighbours": [{"element": "Nb", "count": 4, "mean_charge": 2.76, "in_the_perfect_crystal": 2.88}, {"element": "O", "count": 3, "mean_charge": -1.15, "in_the_perfect_crystal": -1.18}]}}}, "second_code": {"method": "Our DFT code repeated the stable states in r²SCAN as single points on VASP's structures and spins, with its own PAW files and its own energies of the elements. It then searched each for a lower electronic state, with the spin free and the atoms held. The structures, the band edges, any change in a larger supercell and any hydrogen-like estimate are taken from the first calculation, so those aren't checked.", "levels_above_valence_band": {"(+5/+3)": {"VASP_eV": 1.96, "dft_eV": 2.03, "difference_as_percent_of_the_gap": 1.8}, "(0/−1)": {"VASP_eV": 2.93, "dft_eV": 2.96, "difference_as_percent_of_the_gap": 0.7}, "(−1/−3)": {"VASP_eV": 3.34, "dft_eV": 3.55, "difference_as_percent_of_the_gap": 5.2}}, "search_by_charge": {"+5": "It found no state more than 0.05 eV lower.", "+3": "It found no state more than 0.05 eV lower.", "0": "It found no state more than 0.05 eV lower.", "−1": "It found no state more than 0.05 eV lower.", "−3": "It found no state more than 0.05 eV lower."}}, "g0w0": {"method": "Our DFT code ran G₀W₀ from r²SCAN, without spin–orbit coupling, on the host's own cell, with a k-mesh of 3×3×3, and on the defect's closed shells, with the supercell's 70 sites and one k-point. A closed shell's quasiparticle gives the level with the atoms held, and our own code corrects that for the cell's size, taking its charge as a point. VASP's energy of the relaxation that follows is added where an electron leaves, and subtracted where one arrives. A level that takes several electrons at once is the mean of its steps. These levels weren't converged in the cell's size or checked against measurements, and a d or f level can depend strongly on the functional from which G₀W₀ starts.", "host's_gap_eV": 4.08, "levels": {"(+5/+3)": {"r²SCAN's_level_as_percent_of_HSE06's_gap": 48, "doubt": "Our DFT code warned of this quasiparticle, or it mixes several of r²SCAN's orbitals.", "G₀W₀'s_level_above_its_valence_band_eV": 1.72, "as_percent_of_its_gap": 42, "steps": [{"from_charge": 5, "to_charge": 4, "G₀W₀'s_level_with_the_atoms_held_eV": 3.56, "r²SCAN's_relaxation_energy_eV": 0.92, "change_in_a_larger_supercell_eV": 0.17}, {"from_charge": 3, "to_charge": 4, "G₀W₀'s_level_with_the_atoms_held_eV": -0.39, "r²SCAN's_relaxation_energy_eV": 1.41, "change_in_a_larger_supercell_eV": -0.38}]}, "(0/−1)": {"r²SCAN's_level_as_percent_of_HSE06's_gap": 72, "G₀W₀'s_level_above_its_valence_band_eV": 2.87, "as_percent_of_its_gap": 70, "steps": [{"from_charge": -1, "to_charge": 0, "G₀W₀'s_level_with_the_atoms_held_eV": 1.85, "r²SCAN's_relaxation_energy_eV": 0.98, "change_in_a_larger_supercell_eV": 0.04}]}}}}, "HSE06": {"method": {"name": "HSE06 supercell at one k-point, with the atoms relaxed from where r²SCAN left them after a search in PBEsol, and corrected for its size, with r²SCAN's changes of energy in a larger supercell of 168 atoms", "program": "Our DFT code, after the semilocal runs in VASP 6.6.1, with our own scripts for the search, the relaxations and the size correction", "known_error": "As it's run here, against 9 measured levels of interstitials (all in Si or Ge), this method was 0.13 eV off on average, or 12% of the gap (28% at worst), where guessing mid-gap is 26% off. Any that it didn't find in the gap (2) count as at its edge. That missed our pass mark, since it lacked over a fifth of the levels. It gave no value for 1 more. The tests of the method as it's run here weren't blind: the calculation, and our rules for which values count, were refined after results on those cases had been seen, though nothing was fitted to them."}, "values": {"host_band_gap_eV": 4.08, "stable_charges": null, "transition_levels": [{"charges": "+5/+3", "above_valence_band_eV": 2.23, "below_conduction_band_eV": 1.85}, {"charges": "+3/0", "above_valence_band_eV": null, "below_conduction_band_eV": null}, {"charges": "0/-1", "above_valence_band_eV": 3.07, "below_conduction_band_eV": 1.01}, {"charges": "-1/-3", "above_valence_band_eV": 3.75, "below_conduction_band_eV": 0.33}]}}, "DD-RSH-CAM": {"method": {"name": "DD-RSH-CAM supercell at one k-point, with the atoms relaxed from where r²SCAN left them after a search in PBEsol, and corrected for its size, with r²SCAN's changes of energy in a larger supercell of 168 atoms", "program": "Our DFT code, after the semilocal runs in VASP 6.6.1, with our own scripts for the search, the relaxations and the size correction", "known_error": "As it's run here, against 9 measured levels of interstitials (all in Si or Ge), this method was 0.23 eV off on average, or 20% of the gap (54% at worst), and mostly too high, where guessing mid-gap is 26% off. Any that it didn't find in the gap (2) count as at its edge. That missed our pass mark, since it lacked over a fifth of the levels. It gave no value for 1 more. The tests of the method as it's run here weren't blind: the calculation, and our rules for which values count, were refined after results on those cases had been seen, though nothing was fitted to them."}, "values": {"host_band_gap_eV": 4.82, "stable_charges": null, "transition_levels": [{"charges": "+5/+3", "above_valence_band_eV": 2.87, "below_conduction_band_eV": 1.95}, {"charges": "+3/0", "above_valence_band_eV": null, "below_conduction_band_eV": null}, {"charges": "0/-1", "above_valence_band_eV": 3.71, "below_conduction_band_eV": 1.11}, {"charges": "-1/-3", "above_valence_band_eV": 4.45, "below_conduction_band_eV": 0.37}]}}}, "agreement": "This defect has no settled list of stable charges in r²SCAN, HSE06 or DD-RSH-CAM, so the functionals aren't compared on those, or on whether it has donor or acceptor levels. Of the levels that can be compared, (+5/+3) differs most: r²SCAN, HSE06 and DD-RSH-CAM put it 48%, 55% and 60% of the way up their gaps, and differ by 12% of the gap. Levels that aren't settled in r²SCAN, HSE06 and DD-RSH-CAM are left out of this comparison, and may differ more. These results aren't independent: the hybrids start from r²SCAN's structures and spins, or from each other's, and try no other charge, and r²SCAN takes HSE06's band edges.", "explaining_quantities": {"about": "These are for the first supercell, and the charges that came out stable, except those whose energy is only an estimate. Each functional relaxes from the last one's structure, and stops once it's predicted to gain under 8 meV more (16 in r²SCAN, after its first step), so distances may be a few hundredths of an Å off its own minimum, or still the last one's. One k-point can split bonds that should be equal, by as much as 6% for a soft centre in a narrow gap, and so a splitting of that size doesn't show a real distortion. A guest's move off its site may be false too. Orbitals are Kohn–Sham ones at the supercell's one k-point, which misses the band edges, and count from that functional's own valence-band top with no correction for the cell's charge, so they aren't transition levels. The nearest atoms needn't all be bonded.", "host_band_edges_on_r²SCAN's_structure_with_the_mean_potentials_aligned": {"r²SCAN": {"valence_band_top_eV": 0.0, "conduction_band_bottom_eV": 3.01}, "HSE06": {"valence_band_top_eV": -0.7, "conduction_band_bottom_eV": 3.36}}, "host_static_permittivity_in_r²SCAN_principal_values": [17.1, 30.3, 58.0], "r²SCAN": {"moments_and_shares": "within VASP's atomic spheres", "by_charge": {"+5": {"is_settled": false, "nearest_atoms_Å": {"O": [1.25, 1.26, 1.29, 2.51]}, "largest_move_of_a_host_atom_Å": 2.26, "the_cell's_moment_μB": 0, "highest_filled_orbital": {"eV": -0.04, "percent_on_the_guest": 0}, "lowest_empty_orbital": {"eV": 2.78, "percent_on_the_guest": 24}}, "+3": {"is_settled": false, "nearest_atoms_Å": {"O": [1.25, 1.31, 2.33, 2.43]}, "largest_move_of_a_host_atom_Å": 0.58, "the_cell's_moment_μB": 0, "highest_filled_orbital": {"eV": -0.04, "percent_on_the_guest": 17}, "lowest_empty_orbital": {"eV": 2.85, "percent_on_the_guest": 26}}, "0": {"is_settled": false, "nearest_atoms_Å": {"O": [1.29, 2.66], "Nb": [2.05, 2.05]}, "largest_move_of_a_host_atom_Å": 1.04, "the_cell's_moment_μB": 1, "moment_on_the_guest_μB": 0.34, "highest_filled_orbital": {"eV": 1.2, "percent_on_the_guest": 33}, "lowest_empty_orbital": {"eV": 2.64, "percent_on_the_guest": 18}}, "-1": {"is_settled": false, "nearest_atoms_Å": {"O": [1.32, 2.81], "Nb": [1.87, 2.13]}, "largest_move_of_a_host_atom_Å": 1.2, "the_cell's_moment_μB": 0, "highest_filled_orbital": {"eV": 1.61, "percent_on_the_guest": 23}, "lowest_empty_orbital": {"eV": 3.12, "percent_on_the_guest": 0}}, "-3": {"is_settled": false, "nearest_atoms_Å": {"Nb": [2.1, 2.13, 2.13, 2.17], "O": [2.18, 2.32, 2.35, 2.62]}, "largest_move_of_a_host_atom_Å": 1.06, "the_cell's_moment_μB": 0, "highest_filled_orbital": {"eV": 0.65, "percent_on_the_guest": 23}, "lowest_empty_orbital": {"eV": 3.03, "percent_on_the_guest": 1}}}}, "HSE06": {"moments_and_shares": "Hirshfeld's and Voronoi's, in our DFT code", "by_charge": {"+5": {"is_settled": false, "nearest_atoms_Å": {"O": [1.2, 1.25, 1.28, 2.55]}, "largest_move_of_a_host_atom_Å": 2.32, "the_cell's_moment_μB": 0, "highest_filled_orbital": {"eV": -0.1, "percent_on_the_guest": 0}, "lowest_empty_orbital": {"eV": 4.17, "percent_on_the_guest": 11}}, "+3": {"is_settled": false, "nearest_atoms_Å": {"O": [1.25, 1.26, 2.35, 2.47]}, "largest_move_of_a_host_atom_Å": 0.61, "the_cell's_moment_μB": 0, "highest_filled_orbital": {"eV": -0.15, "percent_on_the_guest": 4}, "lowest_empty_orbital": {"eV": 4.09, "percent_on_the_guest": 20}}, "0": {"is_settled": false, "nearest_atoms_Å": {"O": [1.27, 2.62], "Nb": [2.02, 2.07]}, "largest_move_of_a_host_atom_Å": 1.06, "the_cell's_moment_μB": 1, "moment_on_the_guest_μB": 0.47, "highest_filled_orbital": {"eV": 1.32, "percent_on_the_guest": 43}, "lowest_empty_orbital": {"eV": 3.96, "percent_on_the_guest": 21}}, "-1": {"is_settled": false, "nearest_atoms_Å": {"O": [1.29, 2.78], "Nb": [1.84, 2.14]}, "largest_move_of_a_host_atom_Å": 1.19, "the_cell's_moment_μB": 0, "highest_filled_orbital": {"eV": 1.83, "percent_on_the_guest": 34}, "lowest_empty_orbital": {"eV": 4.28, "percent_on_the_guest": 0}}, "-3": {"is_settled": false, "nearest_atoms_Å": {"Nb": [2.1, 2.1, 2.12, 2.14], "O": [2.15, 2.3, 2.31, 2.59]}, "largest_move_of_a_host_atom_Å": 1.1, "the_cell's_moment_μB": 0, "highest_filled_orbital": {"eV": 0.74, "percent_on_the_guest": 33}, "lowest_empty_orbital": {"eV": 4.16, "percent_on_the_guest": 2}}}}, "DD-RSH-CAM": {"moments_and_shares": "Hirshfeld's and Voronoi's, in our DFT code", "by_charge": {"+5": {"is_settled": false, "nearest_atoms_Å": {"O": [1.18, 1.23, 1.26, 2.56]}, "largest_move_of_a_host_atom_Å": 2.35, "the_cell's_moment_μB": 0, "highest_filled_orbital": {"eV": -0.11, "percent_on_the_guest": 0}, "lowest_empty_orbital": {"eV": 5.01, "percent_on_the_guest": 5}}, "+3": {"is_settled": false, "nearest_atoms_Å": {"O": [1.23, 1.24, 2.35, 2.5]}, "largest_move_of_a_host_atom_Å": 0.64, "the_cell's_moment_μB": 0, "highest_filled_orbital": {"eV": -0.14, "percent_on_the_guest": 2}, "lowest_empty_orbital": {"eV": 4.95, "percent_on_the_guest": 8}}, "0": {"is_settled": false, "nearest_atoms_Å": {"O": [1.26, 2.6], "Nb": [2.02, 2.08]}, "largest_move_of_a_host_atom_Å": 1.06, "the_cell's_moment_μB": 1, "moment_on_the_guest_μB": 0.5, "highest_filled_orbital": {"eV": 1.26, "percent_on_the_guest": 46}, "lowest_empty_orbital": {"eV": 4.85, "percent_on_the_guest": 16}}, "-1": {"is_settled": false, "nearest_atoms_Å": {"O": [1.28, 2.77], "Nb": [1.83, 2.14]}, "largest_move_of_a_host_atom_Å": 1.2, "the_cell's_moment_μB": 0, "highest_filled_orbital": {"eV": 1.97, "percent_on_the_guest": 36}, "lowest_empty_orbital": {"eV": 5.04, "percent_on_the_guest": 0}}, "-3": {"is_settled": false, "nearest_atoms_Å": {"Nb": [2.11, 2.12, 2.12, 2.14], "O": [2.15, 2.31, 2.32, 2.6]}, "largest_move_of_a_host_atom_Å": 1.16, "the_cell's_moment_μB": 0, "highest_filled_orbital": {"eV": 0.77, "percent_on_the_guest": 36}, "lowest_empty_orbital": {"eV": 4.94, "percent_on_the_guest": 2}}}}}, "structure": {"host": {"relaxed_in": "r²SCAN", "relaxed_by": "our DFT code", "cell": {"a": 12.795, "b": 4.893, "c": 5.577, "beta": 104.55}, "sites": [["Nb", "8f", 0.1403, 0.2423, 0.2512], ["O", "4e", 0, 0.1056, 0.25], ["O", "8f", 0.1099, 0.4453, 0.9734], ["O", "8f", 0.2055, 0.07, 0.6279]], "starting_structure": "a measured one from the Crystallography Open Database"}, "defect_in_r²SCAN": {"supercell_vectors_Å": [[6.397, -7.339, 0.03], [-7.823, -2.446, 5.362], [-4.971, -7.339, -5.421]], "the_16_nearest_atoms_from_the_guest_by_charge_Å": {"+5, not settled": [["O", -0.92, -0.27, 0.81], ["O", -0.29, 0.16, -1.21], ["O", 1.21, 0.13, 0.43], ["O", 0.81, -2.22, -0.86], ["O", -0.03, 2.08, 2.01], ["O", -2.23, 1.87, -0.07], ["O", 0.66, 2.83, -0.81], ["Nb", 2.69, -1.51, -0.31], ["O", 2.23, -0.47, -2.14], ["Nb", -0.99, -1.38, 2.67], ["Nb", 0.48, -1.41, -2.85], ["O", 0.77, -0.4, 3.23], ["O", -0.03, -2.79, 1.84], ["Nb", 1.7, 1.22, 2.63], ["O", -3.2, -0.32, -1.32], ["Nb", -1.16, 3.29, -0.53]], "+3, not settled": [["O", -0.03, -0.48, 1.15], ["O", 0.51, -0.87, -0.84], ["O", 1.85, 1.35, -0.44], ["O", -2.15, -0.52, -1.0], ["O", -1.02, 2.22, 0.33], ["Nb", 0.84, -2.52, 0.52], ["O", -0.31, 1.17, -2.44], ["O", 2.45, -1.19, 0.91], ["Nb", 1.52, 0.62, -2.46], ["O", -1.0, -2.79, 0.19], ["Nb", 0.8, 2.88, 0.29], ["O", 1.06, 1.95, 2.22], ["Nb", 0.08, 0.62, 3.24], ["Nb", -2.11, 0.47, -2.55], ["O", -2.8, -1.07, 1.7], ["Nb", -2.83, -2.06, 0.18]], "0, not settled": [["O", -0.64, -1.03, 0.44], ["Nb", 1.93, 0.69, 0.11], ["Nb", -1.97, 0.56, 0.12], ["O", 1.0, 2.09, 1.29], ["O", -1.22, 2.14, -1.01], ["O", 1.69, 1.57, -1.45], ["O", 0.57, -1.09, -2.53], ["O", 2.69, -0.99, -0.51], ["O", -1.88, 1.49, 1.68], ["O", -2.22, -0.29, -1.9], ["O", 2.0, -0.27, 2.19], ["O", -0.82, -1.1, 2.94], ["O", 1.0, -2.84, 1.36], ["O", -1.2, -2.89, -1.12], ["O", -3.11, -0.99, 0.87], ["Nb", -1.2, -1.82, -2.6]], "-1, not settled": [["O", -0.92, -0.89, 0.34], ["Nb", 1.66, 0.84, 0.1], ["Nb", -1.98, 0.76, 0.03], ["O", 0.51, -0.9, -2.61], ["O", 0.93, 2.34, 1.27], ["O", 1.58, 1.83, -1.48], ["O", 2.67, -0.79, -0.59], ["O", -1.23, 2.33, -1.08], ["O", 1.96, -0.07, 2.14], ["O", -2.29, -0.08, -1.98], ["O", -1.94, 1.69, 1.61], ["O", 0.91, -2.61, 1.29], ["O", -0.86, -0.88, 2.91], ["O", -1.27, -2.74, -1.23], ["Nb", 0.91, -1.59, 2.81], ["Nb", -1.26, -1.63, -2.67]], "-3, not settled": [["Nb", 1.58, -0.7, -1.19], ["Nb", -1.57, -0.7, 1.25], ["Nb", -1.01, 1.47, -1.16], ["Nb", 0.99, 1.52, 1.2], ["O", 1.16, 1.6, -0.93], ["O", -0.02, 0.09, 2.32], ["O", -2.33, 0.18, -0.21], ["O", 1.78, -1.91, 0.18], ["O", -0.09, -1.79, -1.97], ["O", -0.82, -2.47, 0.71], ["O", -0.84, 2.49, 0.76], ["O", -1.06, 0.62, -2.78], ["O", 2.74, 0.78, 1.37], ["O", 1.43, -0.01, -3.31], ["O", -2.52, 0.64, 2.54], ["O", 3.46, -0.13, -1.25]]}}}, "notes": {"on all the methods": ["Charges from +5 to −3 were calculated, in a supercell of 70 atoms whose images lie 9.7 Å apart. There, at one mean-value k-point, away from Γ, VASP relaxed 184 defect structures with PBEsol, and then, with r²SCAN, the best at each charge that the defect held. A relaxation stops, often at its first step in the second functional, once it is predicted to gain under 4 meV more in the first or 8 meV in the second (16 after its first step), and that gain is counted. One that runs out of steps may have up to 50 meV left. The size correction (after Kumagai and Oba) uses a static permittivity of 17 to 58 by axis. Of the structures in PBEsol, 96 began from random places, at charges of +5, +4, +3, +2, +1, 0, −1 and −3, and 16 of these came to no usable end. Where PBEsol left other forms near the best there, the lowest few were relaxed in r²SCAN too. Last, 21 in PBEsol began from the best structure of a nearby charge. That stage, with its finds carried to nearby charges, lowered the first supercell's own state by 0.53 eV at +5. Since the first supercell's size can decide between close structures, one more of them, at a charge of −3, was relaxed in r²SCAN in a larger one too. No clearly lower state came of that.", "Only its likeliest places and some random ones were calculated, so a lower one may have been missed.", "A guest that takes a host atom's site, and leaves that atom between the others, can count as this defect too, but the search often misses such forms. The values aren't compared with those of the two as separate defects, which may cost less.", "At a charge of +5 it has pushed one Nb so far that it may have taken that atom's site, and left that atom as the interstitial. The two may then cost less apart.", "Only the nearest neighbours are listed, so longer bonds may be left out.", "Every value leaves out spin–orbit coupling, which in r²SCAN hardly changes the host's gap.", "The host was relaxed with its symmetry kept. On a coarser k-mesh that both codes took, VASP's gap with the supercell's PAW files differs from our DFT code's in HSE06 by −0.085 eV (−2.1%), and in DD-RSH-CAM by −0.088 eV (−1.8%). The conduction-band bottom is set by our DFT code's gap, so depths below it from VASP's cells would change by as much against VASP's own.", "DD-RSH-CAM's share of exact exchange comes from the electronic permittivity in r²SCAN, and wasn't made self-consistent. Fitted to the screening in the random-phase approximation on r²SCAN's bands, its inverse range is 1.41 Å⁻¹.", "The search can still miss a lower structure. In 91 settled defects of a random sample, twelve further random starting structures at each charge that they held lowered the least energy at some Fermi level by over 0.1 eV in 11, in r²SCAN's first supercell. The median of those falls was 0.4 eV (17% of the gap), and the largest 1.9 eV. Counting unstable charges too, 27 of 424 states fell by over 0.1 eV. This record's values include no such further random structures.", "To scale any error here, 0.1 eV is 2.5% of this crystal's gap in HSE06. The tests and other runs of ours that the methods' notes cite mostly used earlier builds of the programs."], "on r²SCAN": ["In r²SCAN the two codes differ on the level (−1/−3) by 0.21 eV, or 5% of the gap.", "Aligned by the mean electrostatic potential, HSE06's valence-band top lies 0.70 eV below r²SCAN's, and its conduction-band bottom 0.35 eV above r²SCAN's, whose gap is 3.01 eV with the supercell's settings. Unless it is said below, a deep level stays put while those edges move, so its depth changes by that edge's shift.", "With r²SCAN, VASP also relaxed the states that are stable or nearly so in a larger supercell, of 168 atoms whose images lie 12.8 Å apart, and corrected them likewise. That changed their energies by +0.30 eV at +5, +0.47 eV at +4, +0.09 eV at +3, +0.09 eV at +2, +0.06 eV at +1, −0.02 eV at 0, +0.02 eV at −1, +0.14 eV at −2 and +0.29 eV at −3. The results include those changes, while the structures and the relaxation that follows a capture are the first cell's. Any other charge takes the change of the nearest one that was repeated. Counting from the valence-band top, the first cell alone gave (+5/+3) at 2.06 eV; (+3/0) at 2.42 eV; (0/−1) at 2.89 eV; (−1/−3) at 3.20 eV. Not all of that is settled. A still larger cell might move (+5/+3), (−1/−3) and the formation energy by up to as much again, either way.", "The level (+5/+3) takes more than one electron at once (negative U), and there the charge +4 lies 0.78 eV higher. The level (−1/−3) takes more than one electron at once (negative U), and there the charge −2 lies 0.99 eV higher.", "At a charge of −3, it has 4 Nb at 2.10 to 2.17 Å and 3 O at 2.18 to 2.35 Å, and one O atom has moved 1.1 Å away from it. At a charge of −1, it has 1 O at 1.32 Å, and one O atom has moved 1.2 Å away from it. At a charge of 0, with one unpaired electron and 75% of the atoms' spin on one N and one O, it has 1 O at 1.29 Å, and one O atom has moved 1.0 Å away from it. At a charge of +3, it has 2 O at 1.25 to 1.31 Å. At a charge of +5, it has 3 O at 1.25 to 1.29 Å, and one Nb atom has moved 2.3 Å away from it.", "At a charge of +1 it or the atoms near it can rearrange, but the best such structure that was found misses being stable by 0.21 eV where it comes nearest: it has 2 O at 1.38 to 1.45 Å.", "From its element at 0 K, whatever else that would form, it costs 1.03 eV less.", "The following capture's numbers are only for information, and aren't settled, since the energy of one of its two charges isn't. At a charge of 0 the defect can capture a hole from the valence-band top, which frees 2.17 eV. The atoms then rearrange, by 11.2 amu^½ Å in mass-weighted distance, and give 1.03 eV to phonons, so the emission peaks at 1.14 eV. Of that relaxation, 0.30 eV is the correction for the cell's size, mostly for the ions' polarisation beyond it. The motion and its forces are only those within the cell. An atom moves by 1.5 Å or more, even to the nearest copy of the final structure. Any error in HSE06's gap passes into these energies. So this capture's relaxation probably includes a step from one well to another, which one pair of parabolas doesn't describe, and no phonon energy, Huang–Rhys factor, barrier or width is given. This capture is at the level (+1/0), 2.17 eV above the valence-band top and 1.89 eV below the conduction-band bottom. That isn't among the levels above, since the state at a charge of +1 misses being stable by 0.21 eV where it comes nearest. In that state, it has 2 O at 1.38 to 1.45 Å.", "At a charge of +5 the correction for the cell's size is 0.9 eV. It takes the charge as a point, and hasn't been tested here at so high a charge, so what rests on that state is less sure than usual.", "The closed shell at a charge of +1 came out unstable beside a stable open one, from whose structure it may not have been started. So a lower form or spin of it may have been missed, and its energy and levels aren't settled. That charge may be the lowest in mid-gap, so the energy there isn't settled.", "These numbers aren't settled, and are only for information. The charges that came out stable are +5, +3, 0, −1 and −3. With the Fermi level at the valence-band top, the formation energy came out at 2.89 eV at a charge of +1. Counted from the valence-band top, the runs put the level (+3/0) at 2.39 eV. In mid-gap the formation energy came out at 3.99 eV.", "N₂ is taken as no richer than at 1000 K and 1 bar, and all else is at 0 K. With the Fermi level less than 1.20 eV above the valence-band top its energy is below zero, so it would form until it had pushed the Fermi level back.", "In such a compound of Nb, HSE06's gap may be too wide as well as too narrow, and the levels' depths err with it. The edges' error also passes into the formation energies of charged states, and of those with a shallow or localised carrier.", "The chemical potentials rest on energies at 0 K in r²SCAN, by our DFT code, of the elements, the host and any competing phases, each relaxed within its symmetry and searched for lower magnetic states in small cells. Those phases were picked from lists of known and predicted crystals by earlier calculations and learned potentials' estimates, so one may have been missed. Unmeasured cells that seem to be only the host with a little of the guest weren't counted."], "on HSE06": ["Our DFT code then relaxed the perfect cell and nine of the defect's structures in HSE06, on the same lattice. The perfect cell's atoms moved by up to 0.11 Å, which gained 1.05 eV, and the defect's structures were given the same moves beforehand. The valence-band top and the gap of 4.08 eV are HSE06's by our DFT code for the crystal's own cell, whose atoms were relaxed likewise, but on a k-mesh and with its symmetry kept. That widened the gap by 0.02 eV.", "The study in r²SCAN has these doubts. The closed shell at a charge of +1 came out unstable beside a stable open one, from whose structure it may not have been started. So a lower form or spin of it may have been missed, and its energy and levels aren't settled. That charge may be the lowest in mid-gap, so the energy there isn't settled. The hybrid started only from its structures, so a level beside a charge of +1 isn't settled here either.", "At each structure's end our DFT code searched for a lower electronic state, with the net spin free. The atoms were held in that search, so it can miss a state that is lower only once they have moved. For the states that count it found none more than 0.03 eV lower.", "With r²SCAN, VASP also relaxed the states that are stable or nearly so in a larger supercell, of 168 atoms whose images lie 12.8 Å apart, and corrected them likewise. That changed their energies by +0.30 eV at +5, +0.47 eV at +4, +0.09 eV at +3, +0.09 eV at +2, +0.06 eV at +1, −0.02 eV at 0, +0.02 eV at −1, +0.14 eV at −2 and +0.29 eV at −3. HSE06 wasn't run in that cell, and its energies at those charges are given the same changes. A still larger cell might move a level by up to as much again, either way. Any other charge takes the change of the nearest one that was repeated.", "As the Fermi level rises through the gap, the defect's charge seems to go from +5 to +3, then 0, then −1, then −3. (+5/+3) lies 2.23 eV above the valence-band top and 1.85 eV below the conduction-band bottom. It takes more than one electron at once (negative U), and there the charge +4 lies 1.00 eV higher. (+3/0) isn't settled, and came out 2.41 eV above the valence-band top and 1.67 eV below the conduction-band bottom. It takes more than one electron at once (negative U), and there the charge +2 lies 0.34 eV higher and +1 lies 0.45 eV higher. (0/−1) lies 3.07 eV above the valence-band top and 1.01 eV below the conduction-band bottom. (−1/−3) lies 3.75 eV above the valence-band top and 0.33 eV below the conduction-band bottom. It takes more than one electron at once (negative U), and there the charge −2 lies 1.34 eV higher.", "Counting from the valence-band top, the study from r²SCAN's energies, in HSE06's gap of 4.06 eV on r²SCAN's structure, has (+5/+3) at 1.96 eV; (+3/0) at 2.39 eV; (0/−1) at 2.93 eV; (−1/−3) at 3.34 eV. Not all of that study's levels are settled.", "At a charge of −3, it has 4 Nb at 2.10 to 2.14 Å and 3 O at 2.15 to 2.31 Å, and one O atom has moved 1.1 Å away from it. At a charge of −1, it has 1 O at 1.29 Å, and one O atom has moved 1.2 Å away from it. At a charge of 0, with one unpaired electron and 81% of the atoms' spin on one N and one O, it has 1 O at 1.27 Å, and one O atom has moved 1.1 Å away from it. At a charge of +3, it has 2 O at 1.26 Å. At a charge of +5, it has 3 O at 1.20 to 1.28 Å, and one Nb atom has moved 2.3 Å away from it.", "At a charge of +1 it can rearrange, but the best such structure that was found misses being stable by 0.45 eV where it comes nearest: it has 2 O at 1.41 Å.", "The defect's own relaxation in HSE06 gained 0.59 eV at +5, 0.36 eV at +4, 0.24 eV at +3, 0.15 eV at +2, 0.08 eV at +1, 0.18 eV at 0, 0.17 eV at −1, 0.08 eV at −2 and 0.15 eV at −3.", "The following capture's numbers are only for information, and aren't settled, since one of its two states isn't counted as stable. At a charge of +1 the defect can capture an electron from the conduction-band bottom, which frees 2.13 eV. The atoms then rearrange, by 11.0 amu^½ Å in mass-weighted distance, and give 2.21 eV to phonons, which is more than that, so it gives off no light. Of that relaxation, 0.20 eV is the correction for the cell's size, mostly for the ions' polarisation beyond it. The motion and its forces are only those within the cell. An atom moves by 1.5 Å or more, even to the nearest copy of the final structure. Any error in HSE06's gap passes into these energies. So this capture's relaxation probably includes a step from one well to another, which one pair of parabolas doesn't describe, and no phonon energy, Huang–Rhys factor, barrier or width is given. This capture is at the level (+1/0), 1.96 eV above the valence-band top and 2.13 eV below the conduction-band bottom. That isn't among the levels above, since the state at a charge of +1 misses being stable by 0.45 eV where it comes nearest. In that state, it has 2 O at 1.41 Å.", "At a charge of +5 the correction for the cell's size is 0.4 eV. It takes the charge as a point, and hasn't been tested here at so high a charge, so what rests on that state is less sure than usual.", "In such a compound of Nb, HSE06's gap may be too wide as well as too narrow, and the levels' depths err with it.", "The search can miss holes that are trapped on separate anions, and the hybrid was given a further start for them only where its notes say so, on one choice of atoms. So a state with several holes may lie lower than any here, by some tenths of an eV or more, which would move or add levels on the valence band's side."], "on DD-RSH-CAM": ["Our DFT code then relaxed the perfect cell and nine of the defect's structures in DD-RSH-CAM, on the same lattice. The perfect cell's atoms moved by up to 0.15 Å, which gained 1.88 eV, and the defect's structures were given the same moves beforehand. The valence-band top and the gap of 4.82 eV are DD-RSH-CAM's by our DFT code for the crystal's own cell, whose atoms were relaxed likewise, but on a k-mesh and with its symmetry kept. That hardly changed the gap. DD-RSH-CAM's share of exact exchange falls from 100% at short range to 18% at long range, which is the inverse of the crystal's electronic permittivity, and is half way between at 0.3 Å. Where a band edge is made of d levels whose shell isn't full, DD-RSH-CAM's gap can be far too wide: by 1 to 3 eV in the monoxides from MnO to NiO (Liu et al., 2020, J. Phys.: Condens. Matter 32, 015502). In our tests it is 0.7 eV too wide in TiO₂, whose shell is empty, and in LiCoO₂, whose cobalt has no moment, it is 6.5 eV where HSE06 gives 4.2.", "The study in r²SCAN has these doubts. The closed shell at a charge of +1 came out unstable beside a stable open one, from whose structure it may not have been started. So a lower form or spin of it may have been missed, and its energy and levels aren't settled. That charge may be the lowest in mid-gap, so the energy there isn't settled. The hybrid started only from its structures, so a level beside a charge of +1 isn't settled here either.", "At each structure's end our DFT code searched for a lower electronic state, with the net spin free. The atoms were held in that search, so it can miss a state that is lower only once they have moved. For the states that count it found none more than 0.03 eV lower.", "With r²SCAN, VASP also relaxed the states that are stable or nearly so in a larger supercell, of 168 atoms whose images lie 12.8 Å apart, and corrected them likewise. That changed their energies by +0.30 eV at +5, +0.47 eV at +4, +0.09 eV at +3, +0.09 eV at +2, +0.06 eV at +1, −0.02 eV at 0, +0.02 eV at −1, +0.14 eV at −2 and +0.29 eV at −3. DD-RSH-CAM wasn't run in that cell, and its energies at those charges are given the same changes. A still larger cell might move a level by up to as much again, either way. Any other charge takes the change of the nearest one that was repeated.", "As the Fermi level rises through the gap, the defect's charge seems to go from +5 to +3, then 0, then −1, then −3. (+5/+3) lies 2.87 eV above the valence-band top and 1.95 eV below the conduction-band bottom. It takes more than one electron at once (negative U), and there the charge +4 lies 1.01 eV higher. (+3/0) isn't settled, and came out 2.97 eV above the valence-band top and 1.84 eV below the conduction-band bottom. It takes more than one electron at once (negative U), and there the charge +2 lies 0.36 eV higher and +1 lies 0.64 eV higher. (0/−1) lies 3.71 eV above the valence-band top and 1.11 eV below the conduction-band bottom. (−1/−3) lies 4.45 eV above the valence-band top and 0.37 eV below the conduction-band bottom. It takes more than one electron at once (negative U), and there the charge −2 lies 1.48 eV higher.", "Counting from the valence-band top, the study from r²SCAN's energies, in HSE06's gap of 4.1 eV, has (+5/+3) at 1.96 eV; (+3/0) at 2.39 eV; (0/−1) at 2.93 eV; (−1/−3) at 3.34 eV. That puts (+5/+3) 2.10 eV, (+3/0) 1.67 eV, (0/−1) 1.13 eV and (−1/−3) 0.72 eV below HSE06's conduction-band bottom. Not all of that study's levels are settled.", "At a charge of −3, it has 4 Nb at 2.11 to 2.14 Å and 3 O at 2.15 to 2.32 Å, and one O atom has moved 1.2 Å away from it. At a charge of −1, it has 1 O at 1.28 Å, and one O atom has moved 1.2 Å away from it. At a charge of 0, with one unpaired electron and 83% of the atoms' spin on one N and one O, it has 1 O at 1.26 Å, and one O atom has moved 1.1 Å away from it. At a charge of +3, it has 2 O at 1.24 Å. At a charge of +5, it has 3 O at 1.18 to 1.26 Å, and one Nb atom has moved 2.4 Å away from it.", "At a charge of +1 it can rearrange, but the best such structure that was found misses being stable by 0.64 eV where it comes nearest: it has 2 O at 1.39 Å.", "The defect's own relaxation in DD-RSH-CAM gained 1.09 eV at +5, 0.74 eV at +4, 0.52 eV at +3, 0.29 eV at +2, 0.19 eV at +1, 0.31 eV at 0, 0.28 eV at −1, 0.13 eV at −2 and 0.28 eV at −3.", "The following capture's numbers are only for information, and aren't settled, since one of its two states isn't counted as stable. At a charge of +2 the defect can capture a hole from the valence-band top, which frees 3.33 eV. The atoms then move, by 9.2 amu^½ Å in mass-weighted distance, and give 2.35 eV to phonons, so the emission peaks at 0.98 eV. Of that relaxation, 0.39 eV is the correction for the cell's size, mostly for the ions' polarisation beyond it. The motion and its forces are only those within the cell. Any error in DD-RSH-CAM's gap passes into these energies. So this capture's relaxation probably includes a step from one well to another, which one pair of parabolas doesn't describe, and no phonon energy, Huang–Rhys factor, barrier or width is given. This capture is at the level (+3/+2), 3.33 eV above the valence-band top and 1.49 eV below the conduction-band bottom. That isn't among the levels above, since the state at a charge of +2 misses being stable by 0.36 eV where it comes nearest. In that state, with one unpaired electron and 54% of the atoms' spin on one N, it has 2 O at 1.31 Å.", "At a charge of +5 the correction for the cell's size is 0.4 eV. It takes the charge as a point, and hasn't been tested here at so high a charge, so what rests on that state is less sure than usual.", "The search can miss holes that are trapped on separate anions, and the hybrid was given a further start for them only where its notes say so, on one choice of atoms. So a state with several holes may lie lower than any here, by some tenths of an eV or more, which would move or add levels on the valence band's side."]}, "run_times": ["HSE06 single point, with a search for lower states, in our DFT code, 2 runs (70 to 71 atoms): 552 to 700 s each on 8 vCPUs (AMD EPYC, Intel Xeon).", "HSE06 relaxation, with a search for lower states, in our DFT code, 11 runs (70 to 71 atoms): 254 to 2,862 s each on 8 vCPUs (AMD EPYC, Intel Xeon).", "HSE06 band edges of the host in our DFT code (14 atoms): 23 s on 16 vCPUs (AMD EPYC).", "HSE06 relaxation of the host's own cell in our DFT code (14 atoms): 71 s on 8 vCPUs (AMD EPYC).", "HSE06 band edges of the host in our DFT code (14 atoms): 105 s on 8 vCPUs (Intel Xeon).", "DD-RSH-CAM single point, with a search for lower states, in our DFT code, 2 runs (70 to 71 atoms): 210 to 759 s each on 8 vCPUs (AMD EPYC, Intel Xeon).", "DD-RSH-CAM relaxation, with a search for lower states, in our DFT code, 10 runs (70 to 71 atoms): 811 to 4,836 s each on 8 vCPUs (AMD EPYC, Intel Xeon).", "DD-RSH-CAM band edges of the host in our DFT code (14 atoms): 26 s on 16 vCPUs (AMD EPYC).", "DD-RSH-CAM relaxation of the host's own cell in our DFT code (14 atoms): 243 s on 8 vCPUs (Intel Xeon).", "DD-RSH-CAM band edges of the host in our DFT code (14 atoms): 176 s on 8 vCPUs (Intel Xeon).", "HSE06 single point of a reference in our DFT code (2 atoms): 6 s on 8 vCPUs (AMD EPYC).", "r²SCAN single point, with a search for lower states, in our DFT code, 6 runs (70 to 71 atoms): 66 to 207 s each on 8 vCPUs (Intel Xeon).", "r²SCAN single point of a reference in our DFT code (2 atoms): 3 s on 8 vCPUs (AMD EPYC).", "G₀W₀ of the host in our DFT code (14 atoms): 17 s on 16 vCPUs (AMD EPYC).", "G₀W₀ of a doped supercell in our DFT code, 4 runs (71 atoms): 284 to 529 s each on 16 vCPUs (Intel Xeon)."]}